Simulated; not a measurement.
{"formula": "MnTe2", "space_group": "Pa-3", "property": "relaxed structure and ground state", "method": {"name": "optB88-vdW", "program": "VASP 6.6.1", "in_general": "The crystal is relaxed with density functional theory in VASP, a plane-wave PAW code, using optB88-vdW, a nonlocal van der Waals functional, with spin. DFT starts from a learned potential's guess (PET-MAD or PET-OMat) where that lies near the starting structure, and from the starting structure too where the guess goes far. A few collinear magnetic orders are tried wherever a moment survives, and the relaxation keeps the starting symmetry unless such an order lowers it. All this is at 0 K, for perfectly ordered crystals, without zero-point energy, spin–orbit coupling or a Hubbard U. VASP gives the energies, forces and stresses, and our own optimiser moves the atoms and the cell, with the stress corrected for the finite cutoff.", "caveats": ["This functional's exchange is a GGA's, which makes a magnetic insulator's gap far too narrow, or closes it. In our test rev-vdW-DF2 gave NiCl₂ 1.0 eV, where HSE06 gave 4.2.", "The ground state's runs didn't search the filling of the open d or f shell, so a state of lower energy, perhaps with a gap, may have been missed."]}, "notes": ["This functional's exchange is a GGA's, which makes a magnetic insulator's gap far too narrow, or closes it. In our test rev-vdW-DF2 gave NiCl₂ 1.0 eV, where HSE06 gave 4.2."], "structure": {"cell": {"a": 6.654}, "sites": [["Mn", "4a", 0, 0, 0], ["Te", "8c", 0.3673, 0.3673, 0.3673]], "relaxed_in": "optB88-vdW", "starting_structure": "a measured one from the Crystallography Open Database", "before_relaxation": {"space_group": "Pa-3", "cell": {"a": 6.943}, "sites": [["Mn", "4a", 0, 0, 0], ["Te", "8c", 0.386, 0.386, 0.386]]}}, "values": {"volume_Å3_per_atom": 24.55, "density_g_per_cm3": 6.99, "formation_energy_eV_per_atom": -0.124, "band_gap_eV": 0.0, "magnetic_order": "antiferromagnetic", "net_spin_moment_μB_per_formula_unit": 0.0, "largest_atomic_spin_moment_μB": 3.28}, "measured": ["Measured at an unlisted temperature: a = 6.943 Å (Elliott, Journal of the American Chemical Society, 1937; COD 1011352). Cells that old were often given in kX units, and so may be 0.2% too short. The relaxed volume is 12.0% smaller. In the measured cell, the relaxed fractional coordinates put every atom within 0.23 Å of its measured place. One Te atom's nearest Te in the measured crystal lies at 2.74 Å, and in the relaxed one those two lie 3.06 Å apart. Either the calculation or the measurement may be at fault, since published coordinates are often much less sure than the cell."], "notes_on_the_results": {"notes": ["Relaxed MnTe₂: space group Pa-3, 12 atoms in the primitive cell, 24.55 Å³ per atom, 6.99 g/cm³", "Neighbours: Mn has 6 Te at 2.74 Å [MnTe₆ octahedron, angles 84 to 96°]. Te has 3 Mn at 2.74 Å and 1 Te at 3.06 Å.", "DFT ends in this structure both from the starting structure and from a learned potential's guess.", "Formation energy: −0.124 eV per atom, from antiferromagnetic γ-Mn (space group I4/mmm, not its usual form) and trigonal Te (space group P3_121).", "Magnetism: undecided, since the lowest states are too close to rank with confidence. One has a net moment of 3.2 μB per formula unit, and the results here are for another, which is antiferromagnetic, with no net moment. Spins are opposed in 2/3 of the Mn–Mn pairs at 4.70 Å and in 1/3 at 6.65 Å. The moments within atomic spheres, whose radii are about 0.4 of each atom's shortest bond and so grow with it, are Mn ±3.28, Te ±0.03 μB.", "This is the lowest state found from 18 collinear starts. On one structure close to the final one, rougher runs with fewer k-points give the states these energies in meV per Mn, by the share of Mn–Mn pairs that are opposed: this order (2/3 at 4.70 Å and 1/3 at 6.65 Å), −24; 2/3 at 4.70 Å and none at 6.65 Å, −10.3; parallel, 0; half at 4.70 Å and all at 6.65 Å, +24. With each relaxed and with the full k-points, this state lies 2.5 meV per Mn below parallel spins. The list leaves out further states, from +24 up.", "This order strains the crystal by up to 0.3% and shifts atoms by up to 0.02 Å, which is averaged out in the structure above.", "Band gap (optB88-vdW): none, so it is a metal. The density of states at the Fermi level, averaged over about 0.1 eV, is 0.90 per eV per atom."]}, "run_times": {"this_calculation": ["VASP, optB88-vdW single point, 28 runs (12 atoms): from 42 s (5×5×5 k-mesh, light settings) to 6.9 min (256 k-points, spin-polarised) on 16 vCPUs, summing to 71 min.", "VASP, optB88-vdW single point, 18 runs (24 atoms, spin-polarised): from 3.9 min (54 k-points, light settings) to 21 min (64 k-points, light settings) on 32 vCPUs, summing to 2.5 h.", "The learned potential PET-OMat, finite-difference Hessian to precondition DFT's relaxation, 11 runs: from 10 s to 12 s (both of those: 12 atoms) on 4 vCPUs (AMD EPYC), summing to 2.0 min.", "VASP, optB88-vdW relaxation, 9 runs (12 atoms, spin-polarised): from 4.9 min (5×5×5 k-mesh, 3 steps) to 23 min (5×5×5 k-mesh, 6 steps) on 16 vCPUs, summing to 95 min.", "VASP, optB88-vdW relaxation, 2 runs (24 atoms, 48 k-points, spin-polarised): 21 min (4 steps) and 35 min (8 steps) on 32 vCPUs (Intel Xeon).", "VASP, optB88-vdW single point with band energies (24 atoms, 128 k-points, bands at 72 k-points, spin-polarised): 37 min on 32 vCPUs (AMD EPYC).", "Together these used 174 vCPU-hours."]}}